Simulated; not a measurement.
{"formula": "CdMoTeO6", "space_group": "P-42_1m", "property": "a calculation that gave no result", "of": "the paramagnet's gap, local moments and mass enhancement, from its d electrons' repulsion", "method": {"name": "DFT+DMFT, starting from the crystal as relaxed in r²SCAN+rVV10", "program": "Quantum ESPRESSO 7.5", "settings": {"double_counting": "following", "kelvin": 600, "anion_u": true}, "in_general": "Dynamical mean-field theory solves open d shells' density–density repulsion by quantum Monte Carlo, without magnetic order, spin–orbit coupling or correlations between atoms. It starts from DFT, with a fixed U lowering anions' p levels. U is from linear response (±0.5 eV), and J 70% of the atom's. Gaps are mostly within 1 eV of measurement (Fe₂O₃'s is nearly doubled), γ within about threefold. Some Mott insulators stay metallic. Its bands are r²SCAN's, or PBEsol's if that loop fails, lets a d count run away or loses a high spin. In our tests its gaps on r²SCAN's and PBEsol's bands differed by up to about 0.8 eV, either way. On r²SCAN's its γ was lower in 9 of 10 metals, typically by 15%, and so further below measurement in 8. On r²SCAN's bands over a third of the high-spin oxides of Mn, Fe and Co didn't settle, and so got no values. On PBEsol's, the fluoride MnF₂'s gap is 2 to 4 eV too narrow. Quantum ESPRESSO gives the bands and U. TRIQS gives the orbitals and lattice sums, and w2dynamics the Monte Carlo, which TRIQS repeats. Our own scripts run the loop, fit the self-energy, and derive gaps, masses and γ."}, "notes": ["Its times may leave out other runs that it had begun."], "structure": {"cell": {"a": 5.261, "c": 8.991}, "sites": [["Cd", "2a", 0, 0, 0], ["Mo", "2c", 0, 0.5, 0.3155], ["Te", "2c", 0, 0.5, 0.7383], ["O", "4e", 0.1821, 0.6821, 0.4321], ["O", "4e", 0.2823, 0.7823, 0.7869], ["O", "4e", 0.306, 0.806, 0.1258]], "relaxed_in": "r²SCAN+rVV10", "starting_structure": "a measured one from the Crystallography Open Database"}, "notes_on_the_results": {"notes": ["In PBEsol without spin, the d shell of Mo has under 0.25 states in the nearest 1.5 eV of the filled bands or of the empty ones. That is this method's cut-off, so it finds no open shell to correlate."]}, "run_times": {"this_calculation": ["Quantum ESPRESSO, PBEsol ground state with its orbital projections (18 atoms): 32 s on 16 vCPUs (AMD EPYC)."]}}